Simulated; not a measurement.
{"formula": "Fe4RhIr", "space_group": "C2/m", "property": "orbital make-up of the electronic states", "method": {"name": "r²SCAN, with Löwdin's projections of the states", "program": "our DFT code", "known_error": "In our tests on 61 crystals, our DFT code and VASP agreed within 0.05 eV on a centre and 1 point on a share nine times in ten, but another choice of orbitals often changes a share by 10 to 60% of itself, and typically moves a centre by 0.1 eV, or by 0.3 for an early metal's d and 0.7 for a metal's p."}, "notes": ["Our DFT code projects the states on free atoms' orbitals, made orthogonal by Löwdin's method, and our own script averages over energy, so counts and shares are approximate.", "A shell's centre is the mean energy of the middle 80% of its filled states, over all its element's atoms, and its marks are the means around their 10% and 90% points. Its count includes its share of the bonds, so a formally empty shell has one too.", "Energies are from the Fermi level, and states are counted down to −12 eV. A shell may have gaps between its marks, so its centre is a mean and needn't be a level. Weight in a distant band can pull a mark far out, and the centre too.", "Densities of states are of both spins, and are converged to about 5%, except beside narrow peaks and in dips. Those at the Fermi level are averaged over about 0.1 eV, so beside a steep edge they take in its tail.", "The rest of the states lies in shells that aren't named, such as most elements' outer s, or in no orbital, as between the atoms. Most metals' empty p shells aren't projected on, so their neighbours' counts and shares take in part of that weight.", "These states are calculated without spin–orbit coupling, which would split Ir 5d.", "The remaining notes are on the crystal's structure and ground state.", "r²SCAN puts the magnetic metals Cr, Fe and Co too low in energy beside many of their compounds, so one that has been made can seem unstable, most of all where that element is among its competing phases.", "The magnetic orders were compared without spin–orbit coupling, which is strong on Rh and Ir, and can change which is lowest.", "r²SCAN can give a metal moments that are too large, or that the real one lacks, and can choose the wrong order."], "structure": {"cell": {"a": 9.503, "b": 2.926, "c": 5.861, "beta": 107.96}, "sites": [["Fe", "4i", 0.3295, 0, 0.1639], ["Fe", "4i", 0.3291, 0, 0.6653], ["Rh", "2a", 0, 0, 0], ["Ir", "2c", 0, 0, 0.5]], "relaxed_in": "r²SCAN", "starting_structure": "a calculated one from the Alexandria database"}, "values": {"filled_shells": {"Fe 3d": {"electrons_per_atom": 6.6, "centre_eV": -3.21, "lower_mark_eV": -5.3, "upper_mark_eV": -1.2}, "Rh 4d": {"electrons_per_atom": 8.4, "centre_eV": -3.14, "lower_mark_eV": -5.4, "upper_mark_eV": -1.2}, "Ir 5d": {"electrons_per_atom": 8.1, "centre_eV": -3.35, "lower_mark_eV": -5.7, "upper_mark_eV": -1.1}}, "states_at_the_fermi_level_per_eV_per_atom": 0.5, "mean_states_per_eV_per_atom_in_ranges_from_the_fermi_level": {"−1.5 to 0 eV": 0.87, "−0.3 to 0 eV": 0.39, "0 to 0.3 eV": 0.53, "0 to 1.5 eV": 0.79}, "shares_at_the_fermi_level_percent": {"Fe 3d": 69, "Ir 5d": 9, "Rh 4d": 8, "the rest": 14}, "states_at_the_fermi_level_per_eV_per_atom_of_its_element": {"Fe 3d": 0.51, "Rh 4d": 0.23, "Ir 5d": 0.26}}, "ground_state": {"method": "r²SCAN", "program": "our DFT code", "energy_above_hull_meV_per_atom": 7, "magnetic_order": "ferromagnetic"}, "notes_on_the_results": {"notes": ["Within 1.5 eV of the Fermi level the density of states, per eV and atom and averaged over about 0.1 eV, is highest (1.63) at −1.30 eV. Within 1.5 eV of the Fermi level it is lowest (0.34) at −0.25 eV."]}, "run_times": {"this_property": ["Our DFT code, r²SCAN single point with density of states (6 atoms, 1,183 k-points, 6,348-point k-mesh for the density of states, spin-polarised): 96 s on 16 vCPUs (AMD EPYC)."]}}